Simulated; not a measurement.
{"film": "CoAl", "face": "CoAl(110)", "precursor": "Co2(CO)8", "co_reactants": ["Al(CH3CH(CH2)CH3)3"], "abbreviations": {"CH3CH(CH2)CH3": "isobutyl, C4H9"}, "about": "A calculated cycle of thermal atomic layer deposition (ALD), in growth on one face of the film itself, so it says nothing of nucleation on another material. Its values are calculated, and use a measurement only where they say so. The precursor and the process may never have been tried, and volatility wasn't calculated. * marks an adsorbed species, (g) a gas and (s) a solid. Formulas show which atoms are joined, and no multiple bonds.", "caveat": "In rev-vdW-DF2's tests of this slab with Cl, CO and an adatom, a finer k-mesh than the energies' moved an energy of adsorption by up to 0.02 eV (0.8%), a wider cell (where the site was the same) by 0.006 eV (0.3%), and more held layers by 0.04 eV (1.9%), where the percentages are of those energies' mean size. The clean slab has no moment in rev-vdW-DF2, but r²SCAN+rVV10 has a magnetic state that is 41 meV an atom lower, which isn't used.", "series": ["Thermal ALD on CoAl(110) with Al(CH3CH(CH2)CH3)3, in which the metal's precursor changes", "Thermal ALD on CoAl(110) from Co2(CO)8, in which the co-reactant changes", "Thermal ALD from Co2(CO)8 and Al(CH3CH(CH2)CH3)3, in which the film or its face changes"], "conditions": "Co2(CO)8 at 10 Pa for 2 s, then Al(CH3CH(CH2)CH3)3 at 100 Pa for 10 s, each followed by 5 s in vacuum. Single Co(CO)4 units are in equilibrium with larger molecules, which are taken to land as such units with no barrier.", "method": {"slab": "The slab was cut from the crystal at rev-vdW-DF2's lattice (a = 2.839 Å), and is 6.2 Å thick, with its lowest 50% of atoms held and Al and Co outermost. It's the face that NiAl and RhAl have lowest in rev-vdW-DF2, and its surface energy is 5% above that of CoAl's own lowest, (210), at the middle of the film's range of chemical potentials.", "dft": "Plane-wave PAW DFT in our DFT code. Each adsorbed fragment and each step was calculated alone on a slab about 11 to 14 Å wide. Learned potentials proposed poses and paths, and rev-vdW-DF2 gave the structures and the adsorbates' harmonic vibrations. r²SCAN+rVV10, optB88-vdW and RPBE are single points on those. optB88-vdW is close kin to rev-vdW-DF2, so their agreement shows little. RPBE has no dispersion, and can leave a molecule unbound on those structures, which acts as a false barrier to its landing, so its kinetics means little for bulky precursors. r²SCAN+rVV10 would make this slab a magnet, so for states with a moment it ran without spin, and rev-vdW-DF2's change with spin was added. ", "network": "The steps were listed by rule: the loss of each ligand, the scissions of small fragments, chosen transfers of H and of ligands, and the ways to volatile products. A step outside that list may be faster. A metal complex or silane that any of our cycles doses is taken only in the pose in which it lands, even where a step makes it on the face. Some have a form that is lower by 0.2 to about 2 eV, so such a step can be far too slow. A larger ligand breaks down only by the one or two routes that a rough search with the learned potential PET-MAD found easiest, and takes H in one order. That choice matters: for one Ru precursor, adding other cycles' carbon fragments cut the growth 7 to 600 times, and the precursor's own deposition thousands of times. The co-reactant by itself runs on all this cycle's steps, which depend on the precursor's ligands, so its own deposit, and whether growth counts as self-limited, can differ greatly between cycles on one face.", "rates": "Harmonic transition-state theory, on the adsorbates' own modes less a saddle's lowest, with those under 50 cm⁻¹ raised to that, and ideal gases with their full entropy. There's no tunnelling, and equivalent paths count once. Diffusion and a molecule's landing in its adsorbed state are assumed to have no barrier. An atom joins or leaves a solid, with no barrier, as a bare adatom. On a flat face a lone one usually lies well above the solid, so the last ligand may leave more easily at a real step or island. A metal atom can also do so with one of the face's O, as at a kink, and in a further run with one halogen. Either can give etching, which may or may not be real. Where DFT's layers of a compound film's own elements, or of Al or Zn, gather into islands, atoms also pass straight between those and the solids, which can speed etching as well as growth, though a step's values are a lone adatom's. Other atoms first have to leave theirs.", "simulation": "Our own mean-field rate equations, with 15 sites a nm² and nothing fitted to measurements, ran from the clean face for up to 100 cycles. Residues can go on building up for thousands, so even a growth that isn't marked as still changing may later fall, or stop. By-products never return, one with a metal, Si or B but no C or H leaves no faster than its vapour pressure in that functional allows (where it isn't also a reactant, and the calculated solids and 100 Pa of O2 can make it up; RPBE's is often many powers of ten above the others', and can give false etching), and the face keeps its structure. In a cycle, residues stay on top and block the face, and a solid that their chemical potentials favour is only noted. The precursor was also run by itself, on the steps that all its cycles on this face share, and once more with its metal's carbides, nitrides, oxides and phosphides free to grow and one atomic layer of the film within reach. Any carbon of its own can also become graphite, with no barrier, in a third such run, and in no other. In those three its own O, and its N except on a nitride, are crowded as its other fragments are. No other solid has a surface of its own, so the model can miss the growth of an oxide that ends a real window. The cycles ended sooner only where they repeated exactly, or were very slow to integrate. Any others are marked as still changing if their deposit varied by over 5% plus 0.005 atoms a nm² in the last 30, unless they swing. A swing's mean can depend on the time steps. The metal and each calculated compound of the film's two elements can grow, with no barrier to nucleation or to mixing, though a bare metal atom reaches a compound only through its pure solid, and one atomic layer of the earlier film can react in each cycle, or in the whole of a reactant's run by itself. Many windows rest on that depth. Bare foreign adatoms that are under 1e-20 a site name no solid, unless the face also holds islands of them, or bare carbon chains.", "crowding": "A fragment's binding weakens as in DFT's layers of it, or of one with the same two or more atoms other than H, and steeply beyond the densest, which a small cell can make too sharp for a large ligand. Any other, and NH3, is raised by the layer's spreading pressure times its van der Waals footprint, and if it's volatile by at most its binding. Any attraction in DFT's layers is left out, unless single atoms gather into islands. A gas with a calculated vapour pressure counts as volatile above 1e-4 Pa, a sharp switch that can itself start or stop the growth. Only this cycle's own layers lend their curves, so another cycle on this face may crowd the same fragment differently. A molecule that may lie on top of the layer takes almost no room, so one that evaporates slowly can pile up past a layer. A metal complex's saddle is raised as its reactants are, and any other by the mean of its two sides. There are no hydrogen bonds between unlike species, so NH3 and H2O are hindered too much. In 5678 of our rev-vdW-DF2 calculations of a fragment or a saddle in a layer of another, made after this rule was chosen, the mean rise was 0.52 eV, and 0.80 eV by this rule, whose mean error was 0.50 eV (77% of the rises' mean size). 40% of those layers were of O, CO, Cl or F, and 75% on pure metals. A full layer can jam, since a step's products need their whole size in it, which can give a false lack of growth. Growth can be very sensitive to those sizes: making one residue 7% smaller cut one cycle's a hundredfold, and giving fragments that differ only in H their own sizes, in place of one, moved some onsets by over 200 K, in several functionals alike. The model also assumes that H crowds only H, that bare metal atoms crowd only each other, that a co-reactant's own O, N, halogen, Si, B, Al or Zn species crowd only each other (but for O beside a halide or oxide precursor), and that all the rest crowd each other. In DFT's layers those groups do crowd each other. The assumption stands in for a real layer's defects and for reactions on top of it, so the groups' amounts can add up to more than a real face holds. One further run has a single group. Where a layer was calculated in two cells, and its lone fragment binds more strongly in the wider one than in the narrower, that gain is left out, as is any smaller repulsion."}, "checks_against_measurements": ["This model missed our pass mark against published processes (70% of each outcome right, and temperatures within 50 K, better than guessing their median and 75% in order). So did an earlier version, whose cases guided its changes. It ran at its own doses, on flat faces, and is fitted to no case, but wasn't built blind to any. Growth counted, self-limited or not, at any temperature that the paper tried, unless one foreign solid stayed favoured. The figures are rev-vdW-DF2's. Its new cases are too few for a pass. Of 6 processes that grew the metal, it grew it in 3, but all of those are just old cases with one more dose. In 6 that grew an oxide or a nitride, it grew no metal, but nothing else either. For 7 precursors, its temperatures of decomposition were a mean 219 K from the published ones (42% of the absolute temperature; +162 K with its sign), or 120 K (23%; +40 K) if their carbon can become graphite, against 85 K for guessing their median. Many of the published ones are only upper bounds, and one is disputed. On the old cases, which are no test of the changes, it grew the metal in 19 of the 24 that did (RPBE in 4, and rev-vdW-DF2 in 2 if every adsorbate crowds every other), and wrongly in 3 of the 11 that didn't. It was off by 78 K (16%; +58 K) in 18 lowest reported temperatures of growth, against 47 K for guessing, and by 267 K (50%; +255 K) in 8 of decomposition, or 126 K (24%; +37 K) with graphite, against 86 K. Temperatures outside 50 to 650 °C count as those ends, and without graphite 9 of the 15 precursors didn't decompose below 650 °C. Most of the processes that grew the metal burn the ligands of Ru, Rh or Ir, and none confirms the model's growth from a chloride, or of a silicide or an aluminide.", "Against the tabulated enthalpies of 26 whole reactions of 12 precursors (halides, carbonyls and RuO₄), for each molecule of precursor, the mean absolute error was 1.57 eV (47% of the mean size) in rev-vdW-DF2, 1.59 (47%) in r²SCAN+rVV10, 1.94 (57%) in optB88-vdW and 1.76 (52%) in RPBE. Every one was too far uphill in every method, so the methods' spread doesn't show this error. VASP repeated three of them in all but RPBE, and was a further 0.05 to 0.36 eV uphill (2% to 13% of the error). In rev-vdW-DF2, 93 differences between them of over 0.3 eV (5.1 on average) were 15% off, and 95% had the right sign. So rev-vdW-DF2 missed our pass mark (0.5 eV and 15%). For 3 that burn two precursors' ligands, the mean absolute error was 5.53 eV (8.9% of the mean size) in rev-vdW-DF2, 4.46 (7.1%) in r²SCAN+rVV10, 5.67 (9.1%) in optB88-vdW and 4.88 (7.8%) in RPBE. So rev-vdW-DF2 missed our pass mark (the same).", "Against 15 barriers of small molecules on Ru, Rh, Ir and NiAl, derived from measurements (three are those of functionals that match molecular beams, one of them RPBE), the mean absolute error was 0.41 eV (46% of the mean size) in rev-vdW-DF2, 0.50 (55%) in r²SCAN+rVV10, 0.35 (39%) in optB88-vdW and 0.16 (18%) in RPBE. On average rev-vdW-DF2 put the 7 from the gas 0.56 eV (77%) too low, the 5 splittings on the surface 0.29 eV (31%) too low and the 3 recombinations 0.28 eV (22%) too high. In rev-vdW-DF2, 29 differences between them of over 0.2 eV (0.87 on average) were 58% off, and 86% had the right sign. So rev-vdW-DF2 missed our pass mark (0.2 eV and 25%, with differences under 50% off and 85% right in sign). RPBE met it. Trends between faces are barely tested. No measured case had a halogen, a precursor or a large ligand, or was on Mo or a silicide.", "Against 9 binding energies of H, O and small molecules on Ru, Rh and Ir, derived from measurements, the mean absolute error was 0.33 eV (29% of the mean size) in rev-vdW-DF2, 0.49 (43%) in r²SCAN+rVV10, 0.33 (29%) in optB88-vdW and 0.29 (25%) in RPBE. In rev-vdW-DF2, all of them were too strong. RPBE's error is mostly that of NH₃ and two alkanes, which it binds too weakly or not at all. In rev-vdW-DF2, 7 differences between them of over 0.2 eV (0.61 on average) were 25% off, and 100% had the right sign. So rev-vdW-DF2 missed our pass mark (0.2 eV and 25%, with differences under 50% off and 85% right in sign). Trends between faces are barely tested. No measured case had a halogen, a precursor or a large ligand, or was on Mo or a compound."], "this_network": {"fragments": 58, "steps": {"with a saddle": 76, "with no saddle on their lowest proposed path": 3, "with an estimated top": 1}, "layers": 13}, "how_steps_are_given": "Each functional's list is the reaction energy and the barrier (electronic, in eV), and log10 of the rate constant per second at 200, 300 and 400 °C. All are for the bare face, and count from reactants that lie apart, so crowding changes them. A rate is the constant times each reactant's coverage, and a landing's is for one site at its dose's pressure. The bonds and the prefactor are rev-vdW-DF2's, and the prefactor goes with the electronic barrier at 300 °C. The lists of fastest steps rank only scissions, chosen transfers and desorption, and not additions or most other reverse steps, which may be faster.", "cycle": {"simulation": "rev-vdW-DF2's at 50 °C", "outcome": "unlimited growth, off the film's composition, with solid C favoured", "its last cycle's balance for each Co atom, to two figures, without traces but with side reactions, which an endless supply of gas can make huge": "0.5 Co2(CO)8(g) → Co(s) + 4 CO(g)", "doubt": "For its gases to leave at 50 °C, the model's crowding has to weaken their binding: CO's by at least 1.1 eV. On a real face they may stay, or react in another way.", "route": "One closed route along that cycle's net flows, for one unit of Co. Others run beside it, so its net reaction needn't be the balance. On balance this route takes up no Al(CH3CH(CH2)CH3)3.", "net": {"reaction": "1/2 Co2(CO)8(g) → Co(s) + 4 CO(g)", "electronic energy, and free energy at 200, 300 and 400 °C with each gas at 1 bar, in eV": {"rev-vdW-DF2": [3.22, 0.56, 0.05, -0.44], "r²SCAN+rVV10": [3.19, 0.53, 0.03, -0.47], "optB88-vdW": [3.13, 0.47, -0.04, -0.53], "RPBE": [2.66, 0.0, -0.51, -1.01]}, "agreement": "The functionals disagree on the sign at 300 °C, where they differ by up to 0.56 eV, or 356% of its mean size.", "by_other_methods": {"about": "Enthalpy at 298 K, partly from measurement. The gases and the solid's free atoms are in each method, in Gaussians, with rev-vdW-DF2's vibrations. The atoms condense by their elements' measured enthalpies of sublimation (CRC Handbook, 2000), and a compound forms from its elements in rev-vdW-DF2. It has no spin–orbit coupling, whose lowering of a heavy atom would put deposition further downhill. No rate or simulation uses it. Against the tabulated enthalpies of 12 reductions of gaseous halides and oxides by H₂, the mean absolute error was 0.46 eV (20% of the mean size) in ωB97M-V, 0.55 (23%) in ωB97M(2) and 0.35 (15%) in CCSD(T). So ωB97M-V missed our pass mark (0.5 eV and 15%). On the 26 reactions by which the slabs' methods were checked, the mean absolute error was 0.72 eV (21% of the mean size) in ωB97M-V, 0.85 (25%) in ωB97M(2) and 0.32 (9.4%) in CCSD(T). On the 3 that burn ligands, the mean absolute error was 1.68 eV (2.7% of the mean size) in ωB97M-V, 1.68 (2.7%) in ωB97M(2) and 0.32 (2.1%) in CCSD(T) (on the 1 that gave a value). No scored case had Rh or Ir. The double hybrid ωB97M(2) can break down on Ni and Co complexes: it gives 4.0 eV for Ni(CO)4 → Ni + 4 CO, over twice CCSD(T)'s 1.9. No scored case had Co.", "enthalpy_at_25_°C_eV": {"ωB97M-V": 0.33, "ωB97M(2)": 4.22}}}, "doses": [{"dose": "Co2(CO)8", "sum": "1/2 Co2(CO)8(g) → Co(s) + 4 CO(g)", "steps": [{"step": "Co2(CO)8(g) → 2 Co(CO)4*", "times": "1/2", "rev-vdW-DF2": [-6.09, 0.0, 3.6, 2.5, 0.4], "r²SCAN+rVV10": [-6.67, 0.0, 2.9, 0.5, -1.3], "optB88-vdW": [-5.91, 0.0, 3.5, 2.0, -0.1], "RPBE": [-3.89, 0.0, -2.9, -4.4, -5.5]}, {"step": "Co(CO)4* → Co(CO)3* + CO*, with no saddle by assumption", "note": "Many starts of Co(CO)4* fell apart as they relaxed on the learned potential PET-MAD, so the simulation lets it split and rejoin with no saddle, beside any path that has one. DFT didn't test that.", "reaction_energy_eV": {"rev-vdW-DF2": -0.88, "r²SCAN+rVV10": -0.96, "optB88-vdW": -0.86, "RPBE": -0.92}}, {"step": "Co(CO)3* → Co(CO)2* + CO*", "rev-vdW-DF2": [-0.7, 0.38, 9.4, 10.1, 10.5], "r²SCAN+rVV10": [9.5, 10.1, 10.6], "optB88-vdW": [-0.62, 9.5, 10.2, 10.6], "RPBE": [-0.7, 0.24, 10.9, 11.3, 11.6], "bonds_at_the_saddle": "Co–O 2.69 Å", "log10_prefactor": 13.4}, {"step": "Co(CO)2* → Co(CO)* + CO*", "rev-vdW-DF2": [0.15, 0.57, 7.1, 8.1, 8.9], "r²SCAN+rVV10": [0.49, 7.9, 8.8, 9.4], "optB88-vdW": [0.09, 0.56, 7.2, 8.2, 8.9], "RPBE": [-0.08, 0.57, 7.0, 8.1, 8.8], "bonds_at_the_saddle": "Co–C 2.86 Å", "log10_prefactor": 13.1}, {"step": "Co(CO)* → Co* + CO*", "rev-vdW-DF2": [-0.53, 0.06, 11.8, 11.9, 12.0], "r²SCAN+rVV10": [-0.5, 0.07, 11.7, 11.8, 11.9], "optB88-vdW": [-0.53, 0.06, 11.8, 11.9, 12.0], "RPBE": [-0.6, 0.1, 11.4, 11.6, 11.7], "bonds_at_the_saddle": "Co–C 2.19 Å", "log10_prefactor": 12.5}, {"step": "CO* → CO(g)", "times": "4", "rev-vdW-DF2": [2.3, 2.3, -7.9, -3.8, -0.9], "r²SCAN+rVV10": [2.53, 2.53, -10.3, -5.8, -2.6], "optB88-vdW": [2.23, 2.23, -7.1, -3.2, -0.4], "RPBE": [1.9, 1.9, -3.6, -0.3, 2.1], "log10_prefactor": 16.4}, {"step": "Co* → Co(s)", "note": "r²SCAN+rVV10's energy is left out, since the adatom's borrowed change with spin wouldn't cancel against the solid's own. That functional's simulation still uses it.", "reaction_energy_eV": {"rev-vdW-DF2": -0.96, "optB88-vdW": -0.91, "RPBE": -0.7}}]}]}, "competing_reactions": {"fastest_steps_of_each_reactant_and_ligand": {"Co(CO)4*": [{"step": "Co(CO)4* → Co(CO)3* + CO*, with no saddle by assumption", "values": "as above"}, {"step": "Co(CO)4* → Co(CO)3* + CO*", "note": "Its lowest proposed path had no saddle. Any further barrier is the height of a pose on that path over the lowest one.", "rev-vdW-DF2": [-0.88, 0.1, 11.3, 11.5, 11.6], "r²SCAN+rVV10": [-0.96, 0.08, 11.5, 11.7, 11.8], "optB88-vdW": [-0.86, 0.06, 11.7, 11.9, 12.0], "RPBE": [-0.92, 0.09, 11.4, 11.6, 11.7], "log10_prefactor": 12.4}, {"step": "Co(CO)4* → Co(CO)4(g)", "rev-vdW-DF2": [3.9, 3.9, -22.2, -15.1, -10.2], "r²SCAN+rVV10": [4.07, 4.07, -24.0, -16.6, -11.4], "optB88-vdW": [3.78, 3.78, -20.9, -14.0, -9.2], "RPBE": [2.41, 2.41, -6.3, -2.0, 1.0], "log10_prefactor": 19.2}], "Al(CH3CH(CH2)CH3)3*": [{"step": "Al(CH3CH(CH2)CH3)3* → Al(CH3CH(CH2)CH3)2* + CH3CH(CH2)CH3*", "note": "Its lowest proposed path had no saddle. Any further barrier is the height of a pose on that path over the lowest one.", "rev-vdW-DF2": [-0.83, 0.0, 13.0, 13.1, 13.1], "r²SCAN+rVV10": [-0.94, 0.0, 13.0, 13.1, 13.1], "optB88-vdW": [-0.76, 0.0, 13.0, 13.1, 13.1], "RPBE": [-0.82, 0.0, 12.9, 12.9, 12.8], "log10_prefactor": 13.1}, {"step": "Al(CH3CH(CH2)CH3)3* → Al(CH3CH(CH2)CH3)3(g)", "rev-vdW-DF2": [1.84, 1.84, -0.7, 2.8, 5.2], "r²SCAN+rVV10": [2.13, 2.13, -3.8, 0.2, 3.0], "optB88-vdW": [1.87, 1.87, -1.0, 2.5, 5.0], "RPBE": [-0.48, 0.0, 13.0, 13.1, 13.1], "log10_prefactor": 18.9}], "CO*": [{"step": "CO* → CO(g)", "values": "as above"}, {"step": "CO* → C* + O*", "rev-vdW-DF2": [0.25, 1.95, -8.1, -4.6, -2.2], "r²SCAN+rVV10": [0.12, 2.02, -9.0, -5.3, -2.8], "optB88-vdW": [0.19, 1.94, -8.1, -4.6, -2.2], "RPBE": [0.82, 2.34, -12.3, -8.1, -5.1], "bonds_at_the_saddle": "C–O 1.75 Å", "log10_prefactor": 12.5}], "CH3CH(CH2)CH3*": [{"step": "CH3CH(CH2)CH3* → CH3C(CH2)CH3* + H*", "rev-vdW-DF2": [-0.64, 0.17, 11.3, 11.4, 11.5], "r²SCAN+rVV10": [-0.73, 0.14, 11.6, 11.7, 11.7], "optB88-vdW": [-0.54, 0.26, 10.3, 10.6, 10.8], "RPBE": [-0.38, 0.39, 8.9, 9.4, 9.8], "bonds_at_the_saddle": "C–H 1.47 Å", "log10_prefactor": 12.9}, {"step": "CH3CH(CH2)CH3* → CH3CH(CH)CH3* + H*", "rev-vdW-DF2": [-0.47, 0.25, 11.0, 11.3, 11.6], "r²SCAN+rVV10": [-0.59, 0.3, 10.5, 11.0, 11.3], "optB88-vdW": [-0.38, 0.29, 10.6, 11.0, 11.4], "RPBE": [-0.39, 0.28, 10.7, 11.1, 11.4], "bonds_at_the_saddle": "C–H 1.65 Å", "log10_prefactor": 13.6}]}, "the_precursor_alone": {"about": "One dose and purge of the precursor on the clean face at 400 °C, in rev-vdW-DF2's simulation.", "gases_given_off_less_taken_up_per_nm2": {"CO(g)": 620000, "Co(CO)4(g)": -160000, "Co2(CO)8(g)": -81}, "left_on_each_nm2": {"CO*": 2.1, "Co*": 0.31, "C*": 0.08, "O*": 0.08}, "one_of_its_routes": "Co(CO)4(g) → Co(s) + 4 CO(g)", "steps": [{"step": "Co(CO)4(g) → Co(CO)4*", "rev-vdW-DF2": [-3.9, 0.0, 2.8, 3.7, 3.7], "r²SCAN+rVV10": [-4.07, 0.0, 3.7, 3.7, 3.7], "optB88-vdW": [-3.78, 0.0, 3.1, 3.7, 3.7], "RPBE": [-2.41, 0.0, 3.8, 3.7, 3.7]}, {"step": "Co(CO)4* → Co(CO)3* + CO*, with no saddle by assumption", "values": "as above"}, {"step": "Co(CO)3* → Co(CO)2* + CO*", "values": "as above"}, {"step": "Co(CO)2* → Co(CO)* + CO*", "values": "as above"}, {"step": "Co(CO)* → Co* + CO*", "values": "as above"}, {"step": "CO* → CO(g)", "times": "4", "values": "as above"}, {"step": "Co* → Co(s)", "values": "as above"}]}, "by_thermodynamics": {"about": "Each reactant's most favourable overall reaction by itself or with the film, whatever its rate, among the calculated solids and this network's gases, by rev-vdW-DF2's free energy at 300 °C.", "Co2(CO)8": {"reaction": "8/3 CoAl(s) + Co(CO)4(g) → 4/3 Al2O3(s) + 11/3 Co(s) + 4 C(s)", "electronic energy, and free energy at 200, 300 and 400 °C with each gas at 1 bar, in eV": {"rev-vdW-DF2": [-13.16, -11.29, -10.92, -10.54], "r²SCAN+rVV10": [-14.86, -12.98, -12.61, -12.24], "optB88-vdW": [-13.79, -11.92, -11.55, -11.17], "RPBE": [-9.56, -7.69, -7.32, -6.94]}, "agreement": "The functionals agree on the sign at 300 °C, where they differ by up to 5.29 eV, or 50% of its mean size."}, "Al(CH3CH(CH2)CH3)3": {"reaction": "Al(CH3CH(CH2)CH3)3(g) → 1/4 Al4C3(s) + 9/2 C(s) + 27/4 CH4(g)", "electronic energy, and free energy at 200, 300 and 400 °C with each gas at 1 bar, in eV": {"rev-vdW-DF2": [-2.94, -6.81, -7.52, -8.21], "r²SCAN+rVV10": [-3.08, -6.95, -7.65, -8.34], "optB88-vdW": [-2.96, -6.83, -7.54, -8.23], "RPBE": [-3.07, -6.94, -7.64, -8.34]}, "agreement": "The functionals agree on the sign at 300 °C, where they differ by up to 0.13 eV, or 2% of its mean size."}}, "decomposition_in_the_gas": {"method": "Single points in Gaussian bases in our DFT code, on PBE0-D3(BJ) structures, for the single steps that a search with the learned potential OrbMol-v2 found likeliest. Saddles have transition-state theory's rates, and bonds that break without one a ceiling, from rejoining at every collision. The rates are for 10 Pa of the vapour in 100 Pa of N2, and are forward ones alone, so less is lost where the products rejoin. Surfaces, chains and routes of several steps aren't counted, and can be far faster. Against 5 measured rates of silanes' and aluminium alkyls' eliminations at high pressure, the rates were off by a mean factor of 18.1 in ωB97M-V, 19.8 in PBE0-D3(BJ) and 86.0 in r²SCAN-D4. As free-energy barriers, in ωB97M-V, 8 differences between them of over 0.2 eV (0.68 on average) were 29% off, and 100% had the right sign. So ωB97M-V missed our pass mark (tenfold, with differences under 50% off and 85% right in sign). No transition metal's rate was checked, nor the slowing at low pressure. These rates aren't in the simulation.", "Co2(CO)8": {"fastest_at_400_°C": "Co(CO)4 → Co(CO)3 + CO", "doubts": ["Some of these results are doubtful; see the notes after them."], "log10 of a ceiling on the calculated channels' forward rate per second at 200, 300 and 400 °C": {"ωB97M-V": [3.9, 5.0, 5.7], "PBE0-D3(BJ)": [2.6, 4.2, 5.1], "r²SCAN-D4": [4.0, 2.8, 4.0], "ωB97M(2)": [-4.2, -0.1, 2.8], "CCSD(T)": [4.8, 3.4, 4.5]}, "note": "The rate also counts the bridged molecule's own channels, which fade as it splits, so it can fall with temperature.", "notes_on_the_results": {"doubts": ["ωB97M-V's energy of Co(CO)4 → Co(CO)3 + CO is 36 kJ/mol below CCSD(T)'s 147 (both electronic), so the main value is unsure.", "The energy of Co(CO)4 → Co(CO)3 + CO by ωB97M(2) lies 40 kJ/mol outside the other functionals' 111 to 160 (all electronic). Either side may be wrong."]}}, "Al(CH3CH(CH2)CH3)3": {"fastest_at_400_°C": "Al(CH3CH(CH2)CH3)3 → AlH(CH3CH(CH2)CH3)2 + CH3C(CH2)CH3", "doubts": ["Some of these results are doubtful; see the notes after them."], "log10 of the calculated channels' forward rate per second at 200, 300 and 400 °C": {"ωB97M-V": [1.4, 3.6, 5.1], "PBE0-D3(BJ)": [2.2, 4.3, 5.7], "r²SCAN-D4": [3.6, 5.4, 6.4], "ωB97M(2)": [1.1, 3.3, 4.9], "CCSD(T)": [1.1, 3.3, 4.9]}, "notes_on_the_results": {"doubts": ["This molecule is one of the check's. At 140 °C and high pressure, ωB97M-V's rate for single molecules is 280 times too fast."]}}}}, "simulated_growth": {"about": "Simulated every 25 °C. Growth is the metal's atoms a nm² in the last cycle, and counts from 0.15. It's unlimited, as in chemical vapour deposition, if it's over 30 or if a dose of the precursor by itself still deposits over a quarter as much after 200 to 1,900 s of it, on the shared steps, which lack any traps or routes that this cycle's add. That deposit may then still be changing, by tenfold or more. What one reactant deposits otherwise is named at about that share, and etching is a net loss of the metal. Such rates assume an endless supply of gas. Self-limited growth needn't be saturated, since the cycle may clear the residues that stop a reactant by itself. A window is where growth is self-limited, the metal's share of the deposit is within 9 at.% of the film's, the precursor doesn't go on depositing with its residues, and no foreign solid is named. One is named only if it's favoured at the end of every dose (in unlimited growth, of the precursor's), among the elements and the incomplete set of compounds, nearly all binary, that were calculated. The face also has to hold over one atom a nm² of each of its foreign elements, even if only in whole ligands, so a solid may be favoured within a window too. Of several, the one that gains most for each of its atoms is named, though another may be more stable. All four functionals put every checked deposition from a halide, a carbonyl or RuO4 too far uphill, by about half of its enthalpy's mean size, so a lack of growth, or etching, may be false even where they agree.", "doubt": "Any metal from the precursor by itself grows at this compound face's rates, though it would soon cover the face, so such growth may be false. The precursor's carbon has no sink in the model's main runs, so any that stays shuts the face, and limits the growth by assumption. A lack of deposition by the precursor alone, or a window's upper end, is therefore no sign that it's stable. In the other limit, if its carbon can also become graphite with no barrier, which may be too easy, the precursor alone first goes on depositing at 75 °C in rev-vdW-DF2. Only bare C atoms and chains become graphite, so any other fragments can jam the face, and delay that by over 100 K.", "rev-vdW-DF2": {"outcomes": {"50 to 450 °C": "unlimited growth, off the film's composition, with solid C favoured", "475 to 650 °C": "no growth of CoAl, with solid C favoured"}, "°C": [100, 200, 250, 300, 350, 400], "Co in a cycle": [6.6, 250, 260, 1700, 4100, 280, 6.7], "Al in a cycle": [0, 0.058, 0, 0, 0, 0, 0], "Co from the precursor alone, with no sink for its carbon": [6.6, 290, 5900, 63000, 170000, 160000, 160000], "Co from the precursor alone, if its residues can form solids, and its carbon graphite, with no barrier": [6.6, 290, 5900, 63000, 170000, 160000, 160000], "still_changing_in_the_last_cycle": "175 and 225 to 475 °C", "C left in broken ligands by its first dose": [0, 0, 0, 0, 0, 0, 0.08]}, "r²SCAN+rVV10": {"°C": [100, 200, 250, 300, 350, 400], "Co in a cycle": [200, 1.3], "Al in a cycle": [0, 0.024, 0, 0, 0, 0], "Co from the precursor alone, with no sink for its carbon": [160000], "Co from the precursor alone, if its residues can form solids, and its carbon graphite, with no barrier": [160000], "still_changing_in_the_last_cycle": "200 and 275 to 475 °C", "C left in broken ligands by its first dose": [0, 0, 0, 0, 0, 0, 0], "at_75_°C_where_the_cycles_give_no_growth": {"left_on_each_nm2": {"CO*": 8.8, "H*": 6.5, "Al(CH3CH(CH2)CH3)*": 3.2}, "most_limiting_step": "CO* → CO(g), in the dose and purge of Co2(CO)8. Its barrier on the bare face is 2.53 eV. Made ten times faster both ways, it raises the growth a few cycles later from 0.039 to 0.23, the most of 4 tried that pile up no residue. Over the last 20 of 200 more cycles the mean growth is 0.23 with that haste, and 0.039 without."}}, "optB88-vdW": {"outcomes": {"50 to 450 °C": "unlimited growth, off the film's composition, with solid C favoured", "475 to 650 °C": "no growth of CoAl, with solid C favoured"}, "°C": [100, 200, 250, 300, 350, 400], "Co in a cycle": [16, 630, 630, 4000, 9000, 450, 8.4], "Al in a cycle": [0, 0, 0, 0, 0, 0, 0], "Co from the precursor alone, with no sink for its carbon": [16, 680, 13000, 110000, 170000, 160000, 160000], "Co from the precursor alone, if its residues can form solids, and its carbon graphite, with no barrier": [16, 680, 13000, 110000, 170000, 160000, 160000], "still_changing_in_the_last_cycle": "175 and 250 to 475 °C", "C left in broken ligands by its first dose": [0, 0, 0, 0, 0, 0.0071, 0.052]}, "RPBE": {"outcomes": {"50 to 650 °C": "unlimited growth, off the film's composition, with solid C favoured"}, "°C": [100, 200, 250, 300, 350, 400], "Co in a cycle": [1600, 22000, 140000, 180000, 170000, 160000, 160000], "Al in a cycle": [0, 0, 0, 0, 0, 0, 0], "Co from the precursor alone, with no sink for its carbon": [1600, 22000, 140000, 180000, 170000, 160000, 160000], "Co from the precursor alone, if its residues can form solids, and its carbon graphite, with no barrier": [1600, 22000, 140000, 180000, 170000, 160000, 160000], "C left in broken ligands by its first dose": [0, 0, 0, 0, 0, 0, 0]}, "rev-vdW-DF2, if every adsorbate crowds every other": {"50 to 75 °C": "unlimited growth, off the film's composition", "100 to 650 °C": "unlimited growth, off the film's composition, with solid C favoured"}}, "one_simulated_cycle": {"about": "Cycle 100 of rev-vdW-DF2's simulation at 50 °C, on each nm². Only the largest amounts are given.", "doses": [{"dose": "Co2(CO)8", "gases_given_off_less_taken_up": {"CO(g)": 0.69, "Co2(CO)8(g)": -0.09}, "left_after_its_purge": {"CO*": 8.5, "H*": 6.3, "Al(CH3CH(CH2)CH3)*": 3.2, "Co(CO)3*": 0.093}, "change_in_solids": {"Co(s)": 0.086}}, {"dose": "Al(CH3CH(CH2)CH3)3", "gases_given_off_less_taken_up": {"CO(g)": 0.035}, "left_after_its_purge": {"CO*": 8.8, "H*": 6.3, "Al(CH3CH(CH2)CH3)*": 3.2}, "change_in_solids": {"Co(s)": 0.094}}]}, "simulated_window_up_to_400_°C": {"rev-vdW-DF2": "none", "r²SCAN+rVV10": "none", "optB88-vdW": "none", "RPBE": "none", "agreement": "No functional has one.", "rev-vdW-DF2, if every adsorbate crowds every other": "none"}}